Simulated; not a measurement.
{"formula": "Ba2SrIn2As4", "space_group": "C2/m", "property": "infrared spectrum", "method": {"name": "r²SCAN+rVV10, from the harmonic vibrations at Γ and the Born charges, with the response to a field in r²SCAN", "program": "dft", "known_error": "In our tests of r²SCAN on 200 measured infrared and Raman lines of 41 crystals, half of the frequencies were within 1.6% and nine in ten within 7%, soft ones worst, but no intensity was compared with a measurement."}, "notes": ["By symmetry, the optical modes are 8Ag + 4Bg, seen in Raman spectra alone; and 4Au + 8Bu, seen in infrared spectra alone.", "Only a few kinds of bond are examined in naming a mode's motion, so it may also stretch others.", "The lines are at their harmonic, transverse frequencies. Stability away from Γ wasn't calculated. Intensities are areas, averaged over directions and for a mole of the formula as it's written. A relative one has the largest as 100, and is null where symmetry forbids the line. Brackets give the direction of the field that is absorbed. Only the main shares of the kinetic energy are given."], "caution": "The crystal's structure or ground state is in some doubt; see the notes after the results.", "structure": {"cell": {"a": 16.618, "b": 4.342, "c": 7.875, "beta": 109.09}, "sites": [["Ba", "4i", 0.1242, 0, 0.5487], ["Sr", "2a", 0, 0, 0], ["In", "4i", 0.332, 0, 0.0136], ["As", "4i", 0.214, 0, 0.2047], ["As", "4i", 0.4771, 0, 0.2695]], "relaxed_in": "r²SCAN+rVV10", "starting_structure": "a calculated one from the Alexandria database"}, "values": {"infrared_active_lines": 12, "strongest_line_cm-1": 147, "its_intensity_km_per_mol": 552, "total_intensity_km_per_mol": 2383, "highest_polar_longitudinal_frequency_cm-1": 231, "lines": [{"frequency_cm-1": 54, "symmetry": "Bu (⊥ b)", "relative_intensity": 1, "raman_active": false, "kinetic_energy": "In 33%, Ba 29%, Sr 20%"}, {"frequency_cm-1": 56, "symmetry": "Bg", "relative_intensity": null, "raman_active": true, "kinetic_energy": "Ba 98%"}, {"frequency_cm-1": 63, "symmetry": "Au (∥ b)", "relative_intensity": 6, "raman_active": false, "kinetic_energy": "Ba 52%, In 30%, As 18%"}, {"frequency_cm-1": 69, "symmetry": "Ag", "relative_intensity": null, "raman_active": true, "kinetic_energy": "Ba 87%"}, {"frequency_cm-1": 72, "symmetry": "Bg", "relative_intensity": null, "raman_active": true, "kinetic_energy": "In 55%, As 45%"}, {"frequency_cm-1": 74, "symmetry": "Ag", "relative_intensity": null, "raman_active": true, "kinetic_energy": "In 43%, As 28%, Ba 28%"}, {"frequency_cm-1": 77, "symmetry": "Bu (⊥ b)", "relative_intensity": 39, "raman_active": false, "kinetic_energy": "Ba 48%, As 27%, In 17%"}, {"frequency_cm-1": 85, "symmetry": "Ag", "relative_intensity": null, "raman_active": true, "kinetic_energy": "Ba 50%, In 33%, As 17%"}, {"frequency_cm-1": 91, "symmetry": "Ag", "relative_intensity": null, "raman_active": true, "kinetic_energy": "As 52%, In 40%"}, {"frequency_cm-1": 93, "symmetry": "Au (∥ b)", "relative_intensity": 7, "raman_active": false, "kinetic_energy": "Sr 43%, As 36%"}, {"frequency_cm-1": 107, "symmetry": "Bu (⊥ b)", "relative_intensity": 47, "raman_active": false, "kinetic_energy": "Ba 51%, As 26%, Sr 21%"}, {"frequency_cm-1": 110, "symmetry": "Bu (⊥ b)", "relative_intensity": 31, "raman_active": false, "kinetic_energy": "Sr 48%, As 45%"}, {"frequency_cm-1": 124, "symmetry": "Bg", "relative_intensity": null, "raman_active": true, "kinetic_energy": "As 95%"}, {"frequency_cm-1": 129, "symmetry": "Bu (⊥ b)", "relative_intensity": 65, "raman_active": false, "kinetic_energy": "As 47%, Sr 25%, In 25%"}, {"frequency_cm-1": 130, "symmetry": "Ag", "relative_intensity": null, "raman_active": true, "kinetic_energy": "As 63%, In 24%"}, {"frequency_cm-1": 146, "symmetry": "Ag", "relative_intensity": null, "raman_active": true, "kinetic_energy": "As 84%"}, {"frequency_cm-1": 147, "symmetry": "Au (∥ b)", "relative_intensity": 100, "raman_active": false, "kinetic_energy": "As 52%, Sr 42%"}, {"frequency_cm-1": 155, "symmetry": "Bu (⊥ b)", "relative_intensity": 6, "raman_active": false, "kinetic_energy": "Sr 51%, As 36%"}, {"frequency_cm-1": 162, "symmetry": "Au (∥ b)", "relative_intensity": 49, "raman_active": false, "kinetic_energy": "As 60%, In 36%", "motion": "stretches In–As"}, {"frequency_cm-1": 165, "symmetry": "Bg", "relative_intensity": null, "raman_active": true, "kinetic_energy": "As 58%, In 42%", "motion": "stretches In–As"}, {"frequency_cm-1": 169, "symmetry": "Ag", "relative_intensity": null, "raman_active": true, "kinetic_energy": "As 94%", "motion": "stretches In–As"}, {"frequency_cm-1": 174, "symmetry": "Bu (⊥ b)", "relative_intensity": 14, "raman_active": false, "kinetic_energy": "As 81%", "motion": "stretches In–As"}, {"frequency_cm-1": 214, "symmetry": "Bu (⊥ b)", "relative_intensity": 65, "raman_active": false, "kinetic_energy": "As 50%, In 46%", "motion": "stretches In–As"}, {"frequency_cm-1": 218, "symmetry": "Ag", "relative_intensity": null, "raman_active": true, "kinetic_energy": "As 54%, In 46%", "motion": "stretches In–As"}]}, "ground_state": {"method": "r²SCAN+rVV10", "program": "dft", "energy_above_hull_meV_per_atom": 14, "magnetic_order": "none"}, "notes_on_the_results": {"notes": ["The Born charges, as means over directions and each element's atoms, are 2.87 for Ba, 2.21 for Sr, 2.23 for In and −3.10 for As. A line's dipole needn't follow from the mean Born charges, since their principal values run from 1.15 to 3.23 for Sr, from 0.97 to 2.88 for In and from −3.66 to −2.24 for As.", "The remaining notes are on the crystal's structure and ground state.", "In r²SCAN+rVV10, a gap as narrow as this crystal's is often half the real one, or less."]}, "run_times": {"this_property": ["r²SCAN+rVV10 finite-difference Γ-point phonons with their ground state (9 atoms, 160 k-points): 3.4 min on 16 vCPUs (Intel Xeon).", "r²SCAN DFPT permittivity and Born charges with their ground state (9 atoms, 160 k-points, further k-points of its own for the field's response): 96 s on 16 vCPUs (AMD EPYC).", "Together these used 80 vCPU-minutes."]}}